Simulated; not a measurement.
{"formula": "SnS2", "space_group": "R-3m", "property": "core-level binding energy in X-ray photoemission", "of": {"line": "S 2p3/2"}, "method": {"name": "HSE06 without the valence electrons' spin–orbit coupling, with a core electron taken out of one atom in a supercell of 81 atoms, and the valence electrons relaxed (ΔSCF)", "program": "dft", "known_error": "In our tests without moments, this calculation in HSE06 missed 25 measured lines of B to Ti by 0.45 eV on average, mostly on the low side."}, "notes": ["The hole leaves the supercell charged. The DFT code adds 0.19 eV for its periodic images, with the electrons' permittivity of 5.1 to 7.5 that it gives in r²SCAN.", "Counted from the valence band's top, an energy tells as much of that top as of the atom's charge, and a spectrum that is counted from the Fermi level would lie higher.", "The sites of S are numbered as the structure lists them, and a value without a site is the mean over its atoms.", "The energies are the calculation's own, with no measured line to set their scale. In the supercell, the DFT code's search for a lower state of the electrons was off. Satellites, vibrations and surfaces are left out.", "The remaining notes are on the crystal's structure and ground state.", "The gap in r²SCAN+rVV10 is typically 20 to 30% too narrow, by our tests."], "values": {"binding_energy_from_the_valence_band_top_eV": 159.71, "binding_energy_from_the_valence_band_top_by_site_eV": {"S1": 159.71, "S2": 159.71, "S3": 159.71}, "counted_from": "the valence band's top"}, "structure": {"cell": {"a": 3.661, "c": 53.699}, "sites": [["Sn", "3a", 0, 0, 0], ["Sn", "6c", 0, 0, 0.4445], ["S", "6c", 0, 0, 0.1385], ["S", "6c", 0, 0, 0.2494], ["S", "6c", 0, 0, 0.3606]], "relaxed_in": "r²SCAN+rVV10", "starting_structure": "a calculated one from the Materials Cloud three-dimensional crystals database, as copied in the data set Massive Atomic Diversity"}, "ground_state": {"method": "r²SCAN+rVV10", "program": "dft", "energy_above_hull_meV_per_atom": 0, "magnetic_order": "none"}, "notes_on_the_results": {"notes": ["The same calculation in plain r²SCAN gives a mean of 162.12 eV. Part of that difference is the core's own, and alike in all of the element's crystals."]}, "run_times": {"this_property": ["HSE06 single point (9 atoms, 36 k-points): 8 s on 16 vCPUs (AMD EPYC).", "r²SCAN DFPT permittivity and Born charges with their ground state (9 atoms, 121 k-points, further k-points of its own for the field's response): 15 s on 16 vCPUs (AMD EPYC).", "pydefect, image-charge correction: 1 s on 4 vCPUs (AMD EPYC).", "HSE06 ΔSCF core-level binding energy from a ground state and a spin-polarised core-hole run, 3 runs (81 atoms, 4 k-points): 19 to 49 min each on 32 vCPUs, summing to 1.8 h.", "r²SCAN+rVV10 single point (9 atoms, 36 k-points): 11 s on 4 vCPUs (Intel Xeon).", "r²SCAN single point (9 atoms, 36 k-points): 9 s on 4 vCPUs (Intel Xeon).", "r²SCAN ΔSCF core-level binding energy from a ground state and a spin-polarised core-hole run, 3 runs (81 atoms, 4 k-points): 51 s to 1.7 min each on 16 vCPUs, summing to 3.7 min.", "Together these used 59 vCPU-hours."]}}